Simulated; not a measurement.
{"material": "amorphous SiO₂/largely crystalline HfO₂ with an oxide layer of Sm, at 10.9×10¹⁴ cations/cm²", "family": "thinner and thicker dipole layers between amorphous silica and largely crystalline hafnia", "design": {"dopant": "Sm", "codopant": null, "share": 50, "cations": 12}, "added_cations_1e14_per_cm2": {"Sm": 10.88}, "method": "Learned potentials made this structure. NEP89 quenched the two films, and PET-MAD relaxed them, and then, with every mass set to 25 u, melted the middle of the stack at 5000 K, held it at 3200 K for 4.5 ps, cooled it to 1400 K in 9 ps and then to 100 K, and relaxed it. r²SCAN in our DFT code at 500 eV (PAW, Γ point, dipole correction) then relaxed it for up to 12 steps, towards 0.12 eV/Å. Atoms tagged 0 stayed where the potentials put them, and those tagged 2 moved as one body. The undoped stacks' and crystalline oxides' values were calculated beforehand in our DFT code, with the same PAW files. A threshold shift is the vacuum step of a blank, which is the same stack with a layer of HfO₂, less this stack's. The learned potential is poor for open 4f shells, so it melted Y in place of Sm, and only the DFT relaxation tells the two apart. There Sm is trivalent, with its 4f electrons held in the core, so their levels are left out of the gap. The blank's layer has as many cations as this one. What HSE06 adds to the blank is taken from a blank with eight. No cell was tested for whether bonds still join the silica to the hafnia.", "check_against_measurements": "At this dose the method failed its check. With La, Al and Y, mean shifts from the blank were 0.37 V off, where predicting no shift gives 0.29, though the three came out in the measured order. From the stack with no layer, which wasn't the check's zero, they were 0.20 V off. The measured values were interpolated or scaled from other doses, and the other elements and quantities are unchecked at this one. No measured shift was compared for Sm.", "limits": "There is no silicon channel, gate metal or fixed charge, and the layer was put at the interface by hand. The potentials have no explicit long-range electrostatics. PET-MAD's energies favour large dipoles more than r²SCAN's do, so it probably exaggerates differences between layers. The slab's free faces can set its gap. The melt's height is fixed by an assumed volume for each oxide, which the added thickness mostly repeats.", "note": "This is one small glass. Its step scatters from glass to glass by 0.6 to 1.2 V, depending on the layer, so only the mean of many is a prediction. A state's shares are as our DFT code divides it among the atoms, and another division would give other shares.", "caution": "Some of these results are doubtful; see the notes after them.", "zero_of_the_shifts": "The blank only adds HfO₂ to HfO₂, which should shift nothing, yet its vacuum step lies 0.41 ± 0.05 V from that of the stack with no layer, for an unknown cause. So the zero of these shifts is unsure by about that much, and those from the blank were mostly more negative than the measured ones.", "threshold_shift_of_all_cells_V": {"mean": -0.687, "standard_error": 0.083, "cells": 125, "mean_from_the_stack_with_no_layer": -0.275}, "r2SCAN": {"vacuum_step_hafnia_less_silica_eV": -1.366, "slab_gap_eV": 3.741, "highest_filled_state_shares": {"Si": 0.0, "O": 0.93, "Hf": 0.02, "Sm": 0.05}, "lowest_empty_state_shares": {"Si": 0.0, "O": 0.39, "Hf": 0.61, "Sm": 0.0}, "threshold_shift_V": -0.258, "largest_force_left_eV_per_angstrom": 0.096, "dopants": {"Sm": {"effective_coordination_number": 5.31, "oxygen_bond_angstrom": 2.323, "share_of_its_oxygens_on_Si": 0.31, "share_of_its_oxygens_on_Hf": 0.51}}, "Si_O_Si_bridges": 43, "oxygens_on_one_Si": 10, "O_O_bonds": 0}, "structure_from_the_learned_potentials": {"cell_angstrom": [10.5, 10.5, 31.0], "elements": "Si Si O O O O Si Si O Si Si Si O O Si O O O O O Si Si Si O Si Si O O Si Si O Si O O O O O Si Si O O O O O O O O O O O Si O Si O O O Si O O O Si O O O O O O O O Si Si O O O O O Hf Hf Hf O O O Hf O O O O O Hf O Hf O Hf O O O O Hf O O Hf O Hf Hf Hf O O Hf Hf O Hf O O O O O Hf O O O O O Hf Hf Hf O Hf O Hf O O O O O O Hf O O O O O Hf O Hf O Sm Sm Sm O Sm Sm O O O O O Sm Sm Sm O O Sm O O O O O O Sm Sm O O O Sm", "tags": "111011101000100000101010100111110001000011100110010010100101111001100101112111111212122221212121122212221112112222121112212121122211112222221121111111111111111111111111111111", "positions_angstrom": [[2.192, 0.532, 12.395], [8.055, 1.116, 9.301], [1.618, 5.6, 9.55], [2.651, 1.291, 7.348], [2.119, 0.074, 13.939], [9.291, 9.633, 12.301], [5.298, 8.346, 12.156], [8.625, 1.405, 6.238], [4.032, 4.856, 12.897], [2.862, 2.906, 7.278], [1.826, 6.92, 8.631], [10.411, 3.842, 6.189], [5.624, 6.758, 12.177], [6.499, 3.457, 7.512], [7.624, 4.631, 7.556], [4.256, 3.054, 6.357], [7.015, 5.874, 6.732], [8.949, 10.359, 5.816], [4.458, 8.905, 13.405], [7.37, 8.236, 5.69], [9.672, 0.695, 11.881], [3.783, 0.12, 7.385], [2.736, 4.552, 10.007], [3.461, 9.398, 6.354], [8.193, 8.444, 11.859], [7.291, 8.768, 8.896], [8.755, 1.414, 7.882], [6.485, 2.73, 13.387], [8.026, 3.007, 13.103], [7.437, 3.958, 10.405], [8.763, 1.567, 12.886], [4.942, 5.397, 11.654], [2.096, 7.242, 5.485], [6.136, 8.044, 8.006], [7.091, 1.838, 5.752], [1.265, 5.117, 13.649], [9.135, 4.276, 7.101], [0.604, 6.722, 5.972], [6.324, 7.329, 6.543], [3.176, 3.6, 8.737], [3.514, 1.421, 12.156], [0.693, 1.152, 12.075], [7.288, 2.418, 9.879], [7.843, 4.937, 9.119], [9.776, 2.42, 5.606], [7.864, 8.105, 10.291], [1.889, 8.212, 9.576], [1.421, 3.504, 6.772], [3.222, 7.095, 7.808], [8.415, 3.908, 11.729], [3.409, 7.758, 6.33], [8.639, 8.682, 7.937], [4.818, 9.136, 14.98], [4.869, 7.239, 5.821], [4.466, 8.559, 10.79], [10.0, 7.893, 5.707], [8.78, 8.806, 6.289], [2.288, 9.875, 11.27], [7.026, 10.352, 9.144], [6.048, 4.394, 11.083], [2.479, 4.269, 12.982], [2.729, 3.131, 14.153], [2.205, 3.864, 11.399], [5.224, 0.85, 7.161], [3.758, 9.966, 8.846], [8.707, 3.825, 14.349], [3.966, 5.55, 10.382], [0.204, 5.249, 5.352], [0.657, 6.54, 7.59], [3.111, 9.174, 10.104], [5.748, 2.313, 6.64], [9.249, 0.789, 10.331], [8.048, 9.767, 18.407], [5.842, 2.493, 21.794], [7.917, 2.482, 25.643], [6.751, 9.089, 12.329], [4.905, 7.732, 21.477], [4.96, 4.39, 21.451], [2.286, 9.595, 20.183], [1.935, 6.503, 18.061], [8.504, 3.9, 20.649], [2.667, 5.986, 25.636], [10.185, 7.733, 21.491], [10.359, 2.485, 25.586], [6.246, 9.484, 21.981], [7.919, 5.98, 25.638], [2.66, 9.486, 25.64], [10.312, 7.737, 23.629], [9.063, 7.734, 25.216], [1.069, 5.979, 21.932], [6.476, 9.482, 24.115], [8.44, 1.043, 20.702], [9.064, 0.731, 25.218], [3.489, 4.12, 20.035], [7.59, 4.228, 23.826], [0.651, 0.516, 19.718], [9.024, 9.374, 21.723], [3.811, 0.733, 25.216], [5.063, 0.732, 23.631], [7.592, 0.729, 23.83], [2.254, 6.029, 20.107], [5.063, 7.731, 23.629], [3.811, 7.734, 25.213], [3.813, 4.234, 25.217], [10.19, 0.636, 21.517], [10.29, 4.956, 16.32], [5.407, 8.754, 17.742], [1.227, 5.986, 24.11], [7.593, 9.381, 20.28], [6.278, 5.911, 21.966], [6.477, 5.98, 24.114], [7.591, 7.733, 23.828], [5.063, 4.232, 23.633], [10.314, 0.733, 23.63], [1.039, 9.563, 21.966], [10.36, 5.986, 25.583], [7.696, 5.936, 20.235], [6.287, 2.38, 17.912], [6.431, 7.638, 20.12], [2.341, 7.737, 23.821], [2.342, 0.736, 23.824], [8.848, 2.45, 18.326], [6.476, 2.479, 24.116], [7.36, 2.446, 19.702], [1.224, 9.486, 24.11], [6.118, 0.49, 19.814], [4.94, 0.611, 21.441], [10.355, 9.486, 25.585], [1.228, 2.485, 24.112], [2.666, 2.486, 25.641], [3.739, 6.055, 21.637], [3.75, 9.432, 21.655], [0.827, 4.491, 19.808], [10.47, 9.16, 16.377], [5.102, 9.482, 25.583], [9.064, 4.23, 25.213], [5.108, 2.482, 25.589], [5.109, 5.986, 25.589], [7.912, 9.482, 25.648], [2.342, 4.235, 23.826], [3.574, 7.789, 19.84], [10.243, 4.338, 21.506], [10.314, 4.231, 23.627], [3.619, 7.854, 17.759], [8.122, 0.408, 16.031], [6.3, 0.183, 17.318], [6.642, 6.904, 16.914], [8.594, 9.149, 14.922], [0.857, 1.556, 16.625], [1.887, 10.16, 15.997], [4.592, 1.92, 13.844], [8.961, 7.639, 19.8], [8.701, 7.299, 12.866], [4.816, 0.244, 15.374], [2.905, 3.239, 17.467], [3.534, 8.466, 15.758], [1.988, 2.558, 19.36], [9.689, 5.76, 14.169], [10.164, 6.875, 17.618], [1.077, 7.828, 20.072], [8.216, 5.717, 18.231], [9.692, 0.501, 17.671], [2.535, 9.628, 18.154], [6.176, 4.38, 19.797], [6.393, 4.792, 16.33], [9.046, 6.048, 21.756], [4.718, 6.208, 17.75], [0.651, 2.481, 21.861], [1.448, 3.512, 15.932], [8.234, 3.844, 16.692], [6.328, 8.556, 15.275], [3.271, 1.066, 20.382], [8.753, 7.127, 15.798], [4.88, 4.098, 17.865]]}, "structure_after_r2SCAN": {"cell_angstrom": [10.5, 10.5, 31.0], "elements": "Si Si O O O O Si Si O Si Si Si O O Si O O O O O Si Si Si O Si Si O O Si Si O Si O O O O O Si Si O O O O O O O O O O O Si O Si O O O Si O O O Si O O O O O O O O Si Si O O O O O Hf Hf Hf O O O Hf O O O O O Hf O Hf O Hf O O O O Hf O O Hf O Hf Hf Hf O O Hf Hf O Hf O O O O O Hf O O O O O Hf Hf Hf O Hf O Hf O O O O O O Hf O O O O O Hf O Hf O Sm Sm Sm O Sm Sm O O O O O Sm Sm Sm O O Sm O O O O O O Sm Sm O O O Sm", "tags": "111011101000100000101010100111110001000011100110010010100101111001100101112111111212122221212121122212221112112222121112212121122211112222221121111111111111111111111111111111", "positions_angstrom": [[2.276, 0.6, 12.189], [8.028, 1.127, 9.282], [1.675, 5.616, 9.565], [2.651, 1.291, 7.348], [2.34, 0.35, 13.781], [9.447, 9.564, 12.124], [5.41, 8.419, 12.063], [8.625, 1.405, 6.238], [4.102, 5.072, 12.86], [2.862, 2.906, 7.278], [1.826, 6.92, 8.631], [10.411, 3.842, 6.189], [5.76, 6.844, 12.102], [6.499, 3.457, 7.512], [7.624, 4.631, 7.556], [4.256, 3.054, 6.357], [7.015, 5.874, 6.732], [8.949, 10.359, 5.816], [4.585, 9.034, 13.299], [7.37, 8.236, 5.69], [9.768, 0.641, 11.756], [3.783, 0.12, 7.385], [2.826, 4.586, 9.987], [3.461, 9.398, 6.354], [8.262, 8.442, 11.767], [7.291, 8.768, 8.896], [8.755, 1.414, 7.882], [6.613, 2.583, 13.297], [8.148, 2.874, 13.017], [7.466, 3.934, 10.391], [8.896, 1.426, 12.853], [5.038, 5.49, 11.605], [2.096, 7.242, 5.485], [6.136, 8.044, 8.006], [7.091, 1.838, 5.752], [1.409, 5.117, 13.647], [9.135, 4.276, 7.101], [0.604, 6.722, 5.972], [6.324, 7.329, 6.543], [3.176, 3.6, 8.737], [3.578, 1.441, 11.771], [0.774, 1.162, 11.859], [7.23, 2.41, 9.85], [7.843, 4.937, 9.119], [9.776, 2.42, 5.606], [7.873, 8.045, 10.237], [1.89, 8.22, 9.557], [1.421, 3.504, 6.772], [3.222, 7.095, 7.808], [8.516, 3.782, 11.646], [3.409, 7.758, 6.33], [8.639, 8.682, 7.937], [4.869, 9.034, 14.913], [4.869, 7.239, 5.821], [4.546, 8.568, 10.713], [10.0, 7.893, 5.707], [8.78, 8.806, 6.289], [2.338, 9.756, 11.312], [7.026, 10.352, 9.144], [6.141, 4.429, 11.147], [2.634, 4.339, 12.937], [2.942, 3.132, 13.993], [2.334, 3.91, 11.38], [5.224, 0.85, 7.161], [3.758, 9.966, 8.846], [8.882, 3.67, 14.224], [4.088, 5.573, 10.298], [0.204, 5.249, 5.352], [0.657, 6.54, 7.59], [3.144, 9.14, 10.086], [5.748, 2.313, 6.64], [9.258, 0.81, 10.255], [8.051, 9.267, 18.073], [5.974, 2.258, 21.626], [8.021, 2.258, 25.456], [6.855, 9.192, 12.21], [5.005, 7.508, 21.28], [5.047, 4.163, 21.278], [2.409, 9.357, 20.042], [2.099, 6.184, 17.868], [8.57, 3.637, 20.656], [2.772, 5.762, 25.45], [10.294, 7.514, 21.32], [10.463, 2.261, 25.399], [6.372, 9.254, 21.762], [8.023, 5.756, 25.451], [2.765, 9.262, 25.453], [10.417, 7.513, 23.442], [9.168, 7.51, 25.028], [1.195, 5.766, 21.754], [6.581, 9.258, 23.928], [8.65, 0.672, 20.244], [9.169, 0.507, 25.031], [3.566, 3.914, 19.877], [7.694, 4.004, 23.639], [0.799, 0.239, 19.604], [9.117, 9.158, 21.568], [3.915, 0.509, 25.029], [5.167, 0.508, 23.444], [7.696, 0.505, 23.643], [2.378, 5.778, 19.94], [5.168, 7.507, 23.442], [3.915, 7.511, 25.026], [3.918, 4.01, 25.03], [10.292, 0.381, 21.344], [10.352, 4.884, 16.21], [5.325, 8.686, 17.621], [1.332, 5.763, 23.923], [7.707, 9.138, 20.064], [6.365, 5.708, 21.805], [6.581, 5.757, 23.928], [7.695, 7.509, 23.641], [5.167, 4.008, 23.446], [10.419, 0.509, 23.443], [1.146, 9.318, 21.787], [10.464, 5.762, 25.396], [7.786, 5.699, 20.137], [6.512, 2.303, 17.786], [6.506, 7.392, 19.885], [2.445, 7.513, 23.634], [2.446, 0.512, 23.637], [9.031, 2.379, 18.321], [6.58, 2.255, 23.929], [7.493, 2.264, 19.583], [1.329, 9.262, 23.923], [6.258, 0.304, 19.622], [5.062, 0.386, 21.247], [10.459, 9.262, 25.398], [1.332, 2.261, 23.925], [2.77, 2.262, 25.454], [3.852, 5.837, 21.465], [3.873, 9.214, 21.514], [0.891, 4.31, 19.611], [10.591, 9.231, 16.126], [5.206, 9.258, 25.396], [9.168, 4.006, 25.026], [5.212, 2.258, 25.402], [5.214, 5.762, 25.402], [8.017, 9.258, 25.461], [2.446, 4.011, 23.639], [3.619, 7.584, 19.698], [10.364, 4.11, 21.33], [10.418, 4.007, 23.44], [3.645, 7.647, 17.575], [8.227, 0.528, 15.96], [6.327, 0.096, 17.155], [6.832, 6.962, 16.982], [8.724, 9.191, 14.787], [0.997, 1.525, 16.775], [2.064, 10.191, 15.882], [4.643, 1.673, 13.62], [9.021, 7.446, 19.704], [8.701, 7.305, 12.789], [4.707, 0.111, 15.39], [3.113, 3.016, 17.213], [3.603, 8.224, 15.552], [2.033, 2.288, 19.06], [9.748, 5.729, 14.07], [10.287, 6.726, 17.605], [1.116, 7.582, 19.82], [8.355, 5.478, 18.19], [9.754, 0.329, 17.689], [2.559, 9.391, 18.006], [6.286, 4.181, 19.684], [6.549, 4.808, 16.166], [9.176, 5.824, 21.606], [4.877, 6.138, 17.766], [0.74, 2.243, 21.678], [1.554, 3.488, 15.779], [8.324, 3.624, 16.546], [6.412, 8.6, 15.203], [3.417, 0.803, 20.163], [8.901, 7.128, 15.721], [5.024, 4.001, 17.658]]}, "notes_on_the_results": {"known_limit": "Where our DFT code holds a lanthanide's 4f shell in the core, it uses pslibrary's PAW files with an added f projector. That projector was set by agreement with VASP, so a repeat in VASP isn't wholly independent. "}, "run_times": ["melt and quench of 2 cells with the learned potential PET-MAD, 64 runs (174 atoms): 2,109 to 6,602 s each on 4 vCPUs (AMD EPYC, Intel Xeon).", "r²SCAN relaxation in our DFT code, 126 runs (174 atoms): 210 to 1,578 s each on 16 vCPUs (AMD EPYC, Intel Xeon).", "HSE06 single point in our DFT code, 4 runs (174 atoms): 785 to 1,140 s each on 16 vCPUs (AMD EPYC, Intel Xeon)."]}